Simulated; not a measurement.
{"material": "ZrN on GaSb(110)", "family": "semiconductors under one contact", "design": {"semiconductor": "GaSb", "face": "(110)", "contact": "ZrN"}, "name": "ZrN on GaSb(110)", "semiconductor": "GaSb", "semiconductor_face": "(110)", "contact": "ZrN", "contact_structure": "rock salt", "contact_space_group": "Fm-3m", "spin": "none, so any magnetic order is left out", "terminating_element": null, "segregated_element": null, "method": "Periodic cells of alternating semiconductor and contact, each with two interfaces and its own orientation of the contact, which takes the strain. The learned potential PET-MAD chose each cell's endings and arrangement. Our DFT code then relaxed all but the semiconductor's middle in r²SCAN (PAW, 480 eV). A barrier joins r²SCAN's Fermi level to the bulk's HSE06 band edges through the electrostatic potential in that middle, with spin–orbit coupling in the valence edge. It and the interface energy are means of the cell's two interfaces. The interface energy is against the bulk semiconductor and the strained contact, whose strain energy is the learned potential's, at the chemical potentials given, which are in the middle of any range that is left free, and against the pure element for any added atoms. That with no reservoir has each cell at the potentials that favour it least, of those that the two crystals allow. A relaxation has settled once its forces are under 0.12 eV/Å and the next step promises under 0.03 eV, or once they are under 0.35 eV/Å and two steps have gained under 0.03 eV.", "check_against_measurements": {"summary": "The calculated electron barriers were compared with 84 published values, for cleanly laid metals and a few silicides on 16 semiconductors, and their difference between two semiconductors under one contact was 0.42 eV off (root mean square), or 0.38 eV without two partly finished cases. Diamond, SiC, GaN and ZnO were then set aside, as their barriers had been 0.6 to 1.2 eV off in separate checks of changing the contact, and on the other eleven it was 0.30 eV off, against 0.58 eV for predicting none, with barriers that were 0.16 eV too low on average, and nearly 0.4 eV on ZnS, ZnTe and CdTe. The difference between two contacts on one III–V crystal was worse than predicting none, and so was that between two nitrides or other such compounds on Si or Ge. On Ge, counting a later comparison, six of the seven contacts that were calculated under 0.35 eV measure 0.49 to 0.60. The ordered alloys, InAs, GaSb, AlSb, AlP, BP, BAs, BeTe, CdSe, the polar faces of CdS, compound contacts on any of these but Si and Ge, hole barriers, interface energies and the effect of changing the face are unchecked.", "properties": {"electron barrier": {"bar": "missed, with an error in a change of 0.42 eV, against a bar of 0.40 and 1.50 for predicting no change, once two partly finished cases are counted", "least_change_taken_as_resolved": "0.45 eV"}}, "failed": {"a barrier's change between two contacts on one III–V crystal": "an error in a change of 0.22 eV, against a bar of 0.40 and 0.17 for predicting no change", "a barrier's change between two nitrides or other such compounds on Si or Ge": "an error in a change of 0.36 eV, against a bar of 0.40 and 0.26 for predicting no change"}}, "notes": ["with one cell, the barrier is that of the arrangement found, and another search could give a different one", "every interface is clean and at 0 K; the search lets the outer 3 to 4 Å of each crystal mix, which for a reactive metal can take up most or all of the contact, as that may be only 11 Å thick", "the search is short and can miss the lowest arrangement, and the barriers have no image lowering or band bending", "the k-mesh is shifted to leave out the zone's centre, so states at a band's very edge aren't sampled; a negative barrier means that the Fermi level lies in the band, and its size is rough", "VASP supplied the band edges' small steps from the k-mesh to the true extrema, and the spin–orbit shift"], "electron_barrier_eV": 0.59, "hole_barrier_eV": -0.06, "hse06_band_gap_eV": 0.54, "interface_energy_J_per_m2": 1.12, "interface_energy_with_no_reservoir_J_per_m2": 1.12, "values_are": "means over the cells", "cells_without_a_result": 0, "barrier_standard_error_eV": 0.14, "barrier_standard_error_is": "from the 0.14 eV by which such a contact's cells usually scatter", "chemical_potentials_against_the_elements_eV": {"Ga": -0.23, "Sb": -0.23, "Zr": -1.94, "N": -1.94}, "cells": [{"contact_face": "(100)", "contact_strains_percent": [0.3, -5.5], "area_angstrom2": 79.8, "formula": "Ga42N48Sb42Zr48", "electron_barrier_eV": 0.59, "hole_barrier_eV": -0.06, "interface_energy_J_per_m2": 1.12, "k_mesh": [4, 2, 1], "largest_force_eV_per_angstrom": 0.115, "relaxation_settled": true, "thickest_mixed_layer_angstrom": 0.0, "contact_atoms": 96, "contact_atoms_over_3.6_angstrom_from_the_semiconductors": 68, "structure_from_the_learned_potential": {"lattice_angstrom": [[0.0, 6.132, 0.0], [-13.008, 0.0, 0.0], [-2.717, 1.51, 45.718]], "species": ["N", "N", "N", "N", "Zr", "Zr", "Zr", "Zr", "Zr", "Zr", "Zr", "Zr", "N", "N", "N", "N", "N", "N", "N", "N", "Zr", "Zr", "N", "N", "N", "N", "Zr", "Zr", "Zr", "Zr", "Zr", "Zr", "Ga", "Ga", "Ga", "Sb", "Sb", "Sb", "Sb", "Ga", "Ga", "Sb", "Sb", "Ga", "Ga", "Sb", "Sb", "Sb", "Ga", "Ga", "Sb", "Ga", "Ga", "Ga", "Sb", "Sb", "Sb", "Sb", "Sb", "Ga", "Ga", "Ga", "Sb", "Sb", "Sb", "Ga", "Ga", "Ga", "Sb", "Sb", "Sb", "Ga", "Ga", "Ga", "Sb", "Sb", "Sb", "Ga", "Ga", "Ga", "Sb", "Sb", "Sb", "Ga", "Ga", "Ga", "Sb", "Sb", "Sb", "Ga", "Ga", "Ga", "Sb", "Sb", "Ga", "Ga", "Ga", "Sb", "Ga", "Ga", "Sb", "Sb", "Sb", "Ga", "Ga", "Sb", "Sb", "Ga", "Ga", "Sb", "Sb", "Sb", "Sb", "Ga", "Ga", "Ga", "Zr", "Zr", "Zr", "Zr", "Zr", "Zr", "N", "N", "N", "N", "Zr", "Zr", "N", "N", "N", "N", "N", "N", "N", "N", "Zr", "Zr", "Zr", "Zr", "Zr", "Zr", "Zr", "Zr", "N", "N", "N", "N", "N", "N", "N", "N", "N", "N", "N", "N", "Zr", "Zr", "Zr", "Zr", "Zr", "Zr", "Zr", "Zr", "N", "N", "N", "N", "N", "N", "N", "N", "Zr", "Zr", "Zr", "Zr", "Zr", "Zr", "Zr", "Zr"], "cartesian_positions_angstrom": [[-10.838, 5.344, -19.426], [-4.334, 2.288, -19.404], [-4.334, 5.353, -19.327], [-10.838, 2.277, -19.334], [-12.448, 3.826, -19.378], [-9.232, 3.824, -19.383], [-5.949, 3.804, -19.375], [-2.725, 3.804, -19.378], [-12.451, 0.731, -19.373], [-9.231, 0.73, -19.375], [-5.948, 0.772, -19.366], [-2.723, 0.771, -19.37], [-7.582, 5.349, -19.278], [-1.086, 5.349, -19.278], [-1.079, 2.283, -19.266], [-7.589, 2.283, -19.264], [-9.238, 3.82, -17.168], [-12.442, 3.818, -17.162], [-2.731, 3.824, -17.157], [-5.938, 3.823, -17.154], [-10.838, 2.235, -17.066], [-4.335, 5.384, -17.049], [-2.736, 0.781, -17.082], [-5.934, 0.78, -17.074], [-9.24, 0.718, -17.067], [-12.439, 0.717, -17.065], [-7.615, 5.355, -16.996], [-1.057, 5.354, -16.994], [-1.114, 2.294, -16.959], [-7.556, 2.294, -16.958], [-4.334, 2.352, -16.457], [-10.838, 5.254, -16.409], [-10.831, 3.012, -14.254], [-2.188, 2.911, -14.232], [-6.464, 2.912, -14.229], [-4.324, 4.651, -14.126], [-8.622, 4.704, -14.118], [-0.034, 4.699, -14.114], [-10.835, 1.569, -11.992], [-8.64, 0.047, -11.923], [-0.024, 0.047, -11.92], [-2.175, 1.57, -11.928], [-6.487, 1.57, -11.926], [-4.332, 6.146, -11.89], [-10.835, 3.071, -9.795], [-12.996, 4.612, -9.769], [-8.674, 4.613, -9.77], [-4.33, 4.591, -9.742], [-2.156, 3.074, -9.755], [-6.505, 3.075, -9.754], [-10.837, 1.542, -7.605], [-8.676, 6.128, -7.596], [-12.998, 6.128, -7.596], [-4.333, 6.137, -7.589], [-2.159, 1.533, -7.586], [-6.507, 1.533, -7.586], [0.0, 4.599, -5.42], [-8.672, 4.599, -5.42], [-4.336, 4.599, -5.42], [-10.84, 3.066, -5.42], [-6.504, 3.066, -5.42], [-2.168, 3.066, -5.42], [-10.84, 1.533, -3.252], [-6.504, 1.533, -3.252], [-2.168, 1.533, -3.252], [-8.672, 0.0, -3.252], [-4.336, 0.0, -3.252], [0.0, 0.0, -3.252], [-8.672, 4.599, -1.084], [-4.336, 4.599, -1.084], [0.0, 4.599, -1.084], [-6.504, 3.066, -1.084], [-2.168, 3.066, -1.084], [-10.84, 3.066, -1.084], [-6.504, 1.533, 1.084], [-2.168, 1.533, 1.084], [-10.84, 1.533, 1.084], [-4.336, 0.0, 1.084], [0.0, 0.0, 1.084], [-8.672, 0.0, 1.084], [-4.336, 4.599, 3.252], [0.0, 4.599, 3.252], [-8.672, 4.599, 3.252], [-2.168, 3.066, 3.252], [-10.84, 3.066, 3.252], [-6.504, 3.066, 3.252], [-2.168, 1.533, 5.42], [-10.84, 1.533, 5.42], [-6.504, 1.533, 5.42], [0.0, 0.0, 5.42], [-8.672, 0.0, 5.42], [-4.336, 0.0, 5.42], [-13.005, 4.597, 7.587], [-4.344, 4.597, 7.587], [-2.171, 3.069, 7.59], [-6.513, 3.06, 7.596], [-10.836, 3.06, 7.596], [-8.675, 4.606, 7.606], [0.001, 6.137, 9.755], [-4.348, 6.135, 9.756], [-2.174, 1.521, 9.742], [-6.515, 1.543, 9.769], [-10.839, 1.544, 9.769], [-8.677, 6.136, 9.794], [-2.176, 3.066, 11.897], [-4.333, 4.623, 11.927], [-0.019, 4.622, 11.925], [-10.873, 3.104, 11.924], [-6.486, 3.104, 11.924], [-8.679, 4.629, 11.991], [-10.891, 1.618, 14.111], [-6.464, 1.622, 14.113], [-2.165, 1.561, 14.129], [-4.314, 5.964, 14.227], [-0.026, 5.95, 14.232], [-8.674, 6.066, 14.256], [-8.679, 2.167, 16.403], [-2.179, 5.4, 16.455], [-11.966, 5.337, 16.961], [-5.398, 5.336, 16.964], [-11.905, 2.265, 16.996], [-5.46, 2.264, 16.999], [-7.08, 3.763, 17.06], [-10.283, 3.764, 17.064], [-3.777, 3.823, 17.076], [-0.578, 3.825, 17.076], [-2.179, 2.295, 17.053], [-8.683, 5.283, 17.07], [-0.572, 0.735, 17.147], [-3.782, 0.734, 17.153], [-10.285, 0.731, 17.161], [-7.077, 0.731, 17.16], [-5.431, 5.327, 19.267], [-11.931, 5.327, 19.265], [-11.937, 2.261, 19.282], [-5.425, 2.26, 19.285], [-0.566, 3.815, 19.366], [-3.79, 3.814, 19.372], [-10.295, 3.775, 19.378], [-7.072, 3.774, 19.375], [-0.567, 0.716, 19.377], [-3.793, 0.716, 19.382], [-10.29, 0.737, 19.382], [-7.075, 0.736, 19.381], [-8.681, 5.321, 19.335], [-2.176, 2.265, 19.333], [-2.177, 5.331, 19.406], [-8.681, 2.255, 19.43], [-7.055, 3.792, 21.68], [-3.799, 3.795, 21.705], [-0.551, 3.795, 21.69], [-10.304, 3.791, 21.707], [-7.055, 0.727, 21.706], [-3.8, 0.727, 21.714], [-0.551, 0.727, 21.682], [-10.303, 0.726, 21.717], [-5.425, 5.325, 21.694], [-2.179, 5.326, 21.738], [-11.935, 5.324, 21.692], [-8.682, 5.323, 21.704], [-5.431, 2.262, 21.694], [-2.178, 2.263, 21.703], [-11.929, 2.261, 21.692], [-8.683, 2.26, 21.748], [-5.427, 2.262, 24.015], [-2.172, 2.259, 24.022], [-11.932, 2.258, 24.012], [-8.676, 2.261, 24.046], [-5.428, 5.327, 24.006], [-2.172, 5.327, 24.029], [-11.931, 5.327, 24.002], [-8.676, 5.327, 24.018], [-3.805, 3.793, 24.024], [-0.549, 3.79, 24.013], [-10.304, 3.792, 24.024], [-7.052, 3.794, 23.978], [-3.8, 0.73, 24.03], [-0.548, 0.728, 23.974], [-10.309, 0.729, 24.032], [-7.052, 0.731, 24.021]]}, "structure_relaxed_in_r2scan": {"lattice_angstrom": [[0.0, 6.132, 0.0], [-13.008, 0.0, 0.0], [-2.714, 1.512, 45.683]], "species": ["N", "N", "N", "N", "Zr", "Zr", "Zr", "Zr", "Zr", "Zr", "Zr", "Zr", "N", "N", "N", "N", "N", "N", "N", "N", "Zr", "Zr", "N", "N", "N", "N", "Zr", "Zr", "Zr", "Zr", "Zr", "Zr", "Ga", "Ga", "Ga", "Sb", "Sb", "Sb", "Sb", "Ga", "Ga", "Sb", "Sb", "Ga", "Ga", "Sb", "Sb", "Sb", "Ga", "Ga", "Sb", "Ga", "Ga", "Ga", "Sb", "Sb", "Sb", "Sb", "Sb", "Ga", "Ga", "Ga", "Sb", "Sb", "Sb", "Ga", "Ga", "Ga", "Sb", "Sb", "Sb", "Ga", "Ga", "Ga", "Sb", "Sb", "Sb", "Ga", "Ga", "Ga", "Sb", "Sb", "Sb", "Ga", "Ga", "Ga", "Sb", "Sb", "Sb", "Ga", "Ga", "Ga", "Sb", "Sb", "Ga", "Ga", "Ga", "Sb", "Ga", "Ga", "Sb", "Sb", "Sb", "Ga", "Ga", "Sb", "Sb", "Ga", "Ga", "Sb", "Sb", "Sb", "Sb", "Ga", "Ga", "Ga", "Zr", "Zr", "Zr", "Zr", "Zr", "Zr", "N", "N", "N", "N", "Zr", "Zr", "N", "N", "N", "N", "N", "N", "N", "N", "Zr", "Zr", "Zr", "Zr", "Zr", "Zr", "Zr", "Zr", "N", "N", "N", "N", "N", "N", "N", "N", "N", "N", "N", "N", "Zr", "Zr", "Zr", "Zr", "Zr", "Zr", "Zr", "Zr", "N", "N", "N", "N", "N", "N", "N", "N", "Zr", "Zr", "Zr", "Zr", "Zr", "Zr", "Zr", "Zr"], "cartesian_positions_angstrom": [[-10.835, 5.341, -19.393], [-4.33, 2.28, -19.391], [-4.334, 5.35, -19.324], [-10.834, 2.272, -19.331], [-12.453, 3.822, -19.37], [-9.217, 3.823, -19.363], [-5.948, 3.801, -19.354], [-2.724, 3.799, -19.357], [-12.456, 0.725, -19.37], [-9.228, 0.723, -19.368], [-5.948, 0.764, -19.376], [-2.71, 0.763, -19.361], [-7.571, 5.344, -19.263], [-1.096, 5.343, -19.268], [-1.074, 2.28, -19.254], [-7.598, 2.275, -19.254], [-9.245, 3.815, -17.158], [-12.432, 3.814, -17.151], [-2.738, 3.804, -17.144], [-5.924, 3.801, -17.138], [-10.839, 2.226, -17.065], [-4.333, 5.371, -17.045], [-2.744, 0.773, -17.071], [-5.922, 0.774, -17.072], [-9.244, 0.707, -17.053], [-12.426, 0.705, -17.052], [-7.645, 5.345, -17.002], [-1.02, 5.343, -16.995], [-1.138, 2.28, -16.977], [-7.524, 2.282, -16.965], [-4.333, 2.349, -16.435], [-10.836, 5.229, -16.416], [-10.833, 3.018, -14.252], [-2.195, 2.907, -14.244], [-6.462, 2.9, -14.24], [-4.33, 4.637, -14.125], [-8.624, 4.701, -14.127], [-0.033, 4.703, -14.124], [-10.834, 1.583, -11.994], [-8.65, 0.049, -11.929], [-0.01, 0.05, -11.927], [-2.168, 1.569, -11.938], [-6.491, 1.567, -11.934], [-4.329, 6.156, -11.874], [-10.835, 3.076, -9.789], [-12.996, 4.619, -9.775], [-8.675, 4.619, -9.775], [-4.331, 4.599, -9.738], [-2.158, 3.079, -9.757], [-6.504, 3.08, -9.755], [-10.837, 1.545, -7.606], [-8.675, 6.133, -7.592], [-13.0, 6.132, -7.592], [-4.333, 6.148, -7.581], [-2.159, 1.54, -7.59], [-6.508, 1.54, -7.59], [0.0, 4.599, -5.42], [-8.672, 4.599, -5.42], [-4.336, 4.599, -5.42], [-10.84, 3.066, -5.42], [-6.504, 3.066, -5.42], [-2.168, 3.066, -5.42], [-10.84, 1.533, -3.252], [-6.504, 1.533, -3.252], [-2.168, 1.533, -3.252], [-8.672, 0.0, -3.252], [-4.336, 0.0, -3.252], [0.0, 0.0, -3.252], [-8.672, 4.599, -1.084], [-4.336, 4.599, -1.084], [0.0, 4.599, -1.084], [-6.504, 3.066, -1.084], [-2.168, 3.066, -1.084], [-10.84, 3.066, -1.084], [-6.504, 1.533, 1.084], [-2.168, 1.533, 1.084], [-10.84, 1.533, 1.084], [-4.336, 0.0, 1.084], [0.0, 0.0, 1.084], [-8.672, 0.0, 1.084], [-4.336, 4.599, 3.252], [0.0, 4.599, 3.252], [-8.672, 4.599, 3.252], [-2.168, 3.066, 3.252], [-10.84, 3.066, 3.252], [-6.504, 3.066, 3.252], [-2.168, 1.533, 5.42], [-10.84, 1.533, 5.42], [-6.504, 1.533, 5.42], [0.0, 0.0, 5.42], [-8.672, 0.0, 5.42], [-4.336, 0.0, 5.42], [-13.005, 4.604, 7.591], [-4.345, 4.604, 7.591], [-2.171, 3.08, 7.583], [-6.512, 3.064, 7.594], [-10.838, 3.064, 7.594], [-8.675, 4.609, 7.606], [0.0, 6.14, 9.76], [-4.345, 6.141, 9.76], [-2.172, 1.529, 9.742], [-6.515, 1.549, 9.777], [-10.838, 1.549, 9.777], [-8.676, 6.139, 9.79], [-2.174, 3.082, 11.881], [-4.335, 4.627, 11.941], [-0.012, 4.628, 11.942], [-10.861, 3.109, 11.932], [-6.494, 3.109, 11.933], [-8.678, 4.643, 11.995], [-10.887, 1.629, 14.131], [-6.471, 1.625, 14.13], [-2.175, 1.561, 14.132], [-4.306, 5.958, 14.25], [-0.041, 5.96, 14.251], [-8.681, 6.07, 14.258], [-8.682, 2.156, 16.414], [-2.177, 5.403, 16.456], [-11.993, 5.33, 16.981], [-5.368, 5.331, 16.983], [-11.873, 2.262, 17.006], [-5.493, 2.262, 17.0], [-7.093, 3.756, 17.057], [-10.268, 3.756, 17.062], [-3.772, 3.821, 17.089], [-0.585, 3.823, 17.083], [-2.176, 2.287, 17.051], [-8.679, 5.278, 17.073], [-0.583, 0.724, 17.148], [-3.769, 0.724, 17.148], [-10.276, 0.735, 17.165], [-7.089, 0.738, 17.164], [-5.438, 5.325, 19.257], [-11.92, 5.327, 19.262], [-11.943, 2.259, 19.278], [-5.411, 2.263, 19.281], [-0.56, 3.814, 19.372], [-3.785, 3.818, 19.374], [-10.303, 3.776, 19.38], [-7.062, 3.778, 19.388], [-0.559, 0.716, 19.378], [-3.799, 0.715, 19.365], [-10.288, 0.738, 19.367], [-7.066, 0.738, 19.37], [-8.68, 5.32, 19.336], [-2.178, 2.266, 19.338], [-2.177, 5.331, 19.384], [-8.683, 2.26, 19.417], [-7.058, 3.792, 21.693], [-3.797, 3.792, 21.711], [-0.552, 3.794, 21.714], [-10.302, 3.791, 21.718], [-7.057, 0.729, 21.716], [-3.795, 0.732, 21.721], [-0.555, 0.727, 21.69], [-10.3, 0.731, 21.723], [-5.418, 5.328, 21.649], [-2.175, 5.324, 21.718], [-11.94, 5.325, 21.652], [-8.679, 5.327, 21.655], [-5.433, 2.262, 21.651], [-2.176, 2.265, 21.666], [-11.924, 2.263, 21.645], [-8.679, 2.259, 21.735], [-5.427, 2.262, 23.978], [-2.167, 2.258, 23.98], [-11.93, 2.261, 23.974], [-8.67, 2.261, 24.011], [-5.428, 5.324, 23.978], [-2.165, 5.328, 23.996], [-11.931, 5.324, 23.974], [-8.669, 5.325, 23.978], [-3.806, 3.791, 24.039], [-0.543, 3.79, 24.034], [-10.292, 3.792, 24.036], [-7.049, 3.794, 23.97], [-3.79, 0.729, 24.049], [-0.545, 0.728, 23.967], [-10.309, 0.727, 24.058], [-7.048, 0.728, 24.032]]}}], "notes_on_the_results": {"notes": ["the calculated gap is 0.2 to 0.4 eV narrower than the measured one"]}, "run_times": ["structure search with the learned potential PET-MAD, 5 runs (105 to 231 atoms): 837 to 1,213 s each on 16 vCPUs (AMD EPYC, Intel Xeon).", "r²SCAN relaxation in our DFT code (180 atoms): 177 s on 16 vCPUs (AMD EPYC).", "r²SCAN single point in our DFT code (180 atoms): 353 s on 60 vCPUs (Intel Xeon)."]}